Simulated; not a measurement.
{"formula": "Hf2BiAs", "space_group": "R3m", "property": "Bader charges", "method": {"name": "r²SCAN, with Bader's analysis of the density", "program": "our DFT code", "known_error": "In our tests on over 100 crystals, our DFT code's and VASP's mean charges of an element differed by 0.01 e in the median, and by about 0.3 e at most, in perchlorates, where our DFT code's match a calculation with all the electrons."}, "notes": ["Sites are numbered by element in the order of the structure's list, and are given only where an element's atoms differ by 0.05 e or more.", "A Bader charge is not an oxidation state: in a salt it's usually smaller, and in an alloy it also counts how the atoms share the space.", "Our own script averages the atoms' charges, and gives any maximum of the density on a bond between two like atoms of a non-metal or metalloid to those atoms.", "Electrons between the atoms, as in an electride, count as an atom's unless the density has a maximum there.", "The values leave out spin–orbit coupling."], "caution": "The crystal's structure or ground state is in some doubt; see the notes after the results.", "values": {"mean_charges_e": {"Hf": 1.54, "Bi": -1.21, "As": -1.86}, "charges_of_unlike_sites_e": {"Hf1": 1.59, "Hf2": 1.48}, "mean_basin_volumes_Å3": {"Hf": 15.8, "Bi": 32.6, "As": 25.5}}, "structure": {"cell": {"a": 3.885, "c": 20.594}, "sites": [["Hf", "3a", 0, 0, 0], ["Hf", "3a", 0, 0, 0.1946], ["Bi", "3a", 0, 0, 0.4298], ["As", "3a", 0, 0, 0.5991]], "relaxed_in": "r²SCAN", "starting_structure": "a calculated one from the Alexandria database"}, "ground_state": {"method": "r²SCAN", "program": "our DFT code", "energy_above_hull_meV_per_atom": 51, "magnetic_order": "none"}, "notes_on_the_results": {"notes": ["The remaining notes are on the crystal's structure and ground state.", "The crystal lies 51 meV per atom above another structure of this formula, one from OQMD in space group P6_3/mmc."]}, "run_times": {"this_property": ["Our DFT code, r²SCAN single point with Bader charges (4 atoms, 2,916 k-points): 68 s on 4 vCPUs (Intel Xeon)."]}}